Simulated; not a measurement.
{"formula": "HfMo2O8", "space_group": "P-31c", "property": "point defect", "of": {"defect": "Mo on Hf's site", "site": ["Hf", "2b", 0, 0, 0]}, "method": {"name": "r²SCAN+rVV10 supercell at one k-point, searched from several starting structures in PBEsol, relaxed in VASP, given its energies by single points in our DFT code, corrected for its size, and set against HSE06's band edges", "program": "VASP 6.6.1 for the supercells' structures, with our DFT code for their energies, our DFT code for the band edges and the permittivity, and pydefect 0.10.1 for the correction", "known_error": "This sort of defect wasn't checked systematically, but donors' levels deeper than 0.1 eV were 0.4 eV from measured ones on average, and anion vacancies' 0.6 eV; formation energies were 0.5 eV off for Schottky and Frenkel pairs, nearly all in halides, and a like calculation of neutral oxygen vacancies was 0.8 eV off. All those tests but the oxygen vacancies' had VASP's energies for the supercells, and not our DFT code's. The cells weren't relaxed again in our DFT code, which would usually change the energies only slightly. A capture's relaxation and emission peak are more sensitive to that."}, "notes": ["Charges from +2 to −2 were calculated, in a supercell of 66 atoms whose images lie 10.1 Å apart. There, at one mean-value k-point, away from Γ, VASP relaxed 20 defect structures with PBEsol, and then, with r²SCAN+rVV10, the best at each charge that the defect held. A relaxation stops, often at its first step in the second functional, once it is predicted to gain under 4 meV more in the first or 8 meV in the second, and that gain is counted. One that runs out of steps may have up to 50 meV left. The size correction (after Kumagai and Oba) uses a static permittivity of 7.2 to 13.3 by axis. Of two sites it is on the one that is lowest at a charge of +2, by 0.03 eV in PBEsol. Its other charges were started only there, and on another site its levels may differ.", "Where Mo has a partly filled d or f shell, its levels are less sure, since r²SCAN misplaces such a shell.", "Each charge's spin was chosen at a k-point that splits degenerate levels, and in PBEsol unless another came close there, so a higher one may be the true one. Only the nearest neighbours are listed, so longer bonds may be left out. In such a compound of Mo, HSE06's gap may be too wide as well as too narrow, and the levels' depths err with it. The edges' error also passes into the formation energies of charged states, and of those with a shallow or localised carrier.", "The remaining notes are on the crystal's structure and ground state.", "A real form can lie above another if it is made at high pressure or temperature. DFT can also misrank two forms, as r²SCAN puts rutile above anatase, and hcp Co above bcc.", "In a wide-gap oxide of Ti, V, Nb, Ta, Mo or W, the gap in r²SCAN+rVV10 is typically 0 to 15% below the measured edge of absorption, by our tests."], "values": {"host_band_gap_eV": 4.67, "stable_charges": [2, 1, 0, -1], "transition_levels": [{"charges": "+2/+1", "above_valence_band_eV": 2.35, "below_conduction_band_eV": 2.32}, {"charges": "+1/0", "above_valence_band_eV": 2.87, "below_conduction_band_eV": 1.79}, {"charges": "0/-1", "above_valence_band_eV": 3.58, "below_conduction_band_eV": 1.09}], "formation_energy_with_fermi_level_at_valence_band_top_eV": {"+2": -4.34, "+1": -2.0, "0": 0.88, "-1": 4.46}, "formation_energy_with_fermi_level_in_mid_gap_eV": 0.32, "growth_for_these_energies": {"favours_the_defect": "most", "chemical_potentials_from_elements_at_0_K_eV": {"Mo": -3.4, "Hf": -8.27}, "in_equilibrium_with": ["the phases into which the crystal would decompose, in its place", "solid HfO₂ from the Materials Project", "solid MoO₃", "solid Mo₈O₂₃ from the Materials Project"]}, "opposite_growth": {"chemical_potentials_from_elements_at_0_K_eV": {"Mo": -5.08, "Hf": -9.39}, "in_equilibrium_with": ["the phases into which the crystal would decompose, in its place", "O₂ gas at 1000 K and 1 bar", "solid HfO₂ from the Materials Project", "solid MoO₃"], "adds_to_formation_energy_eV": 0.56}, "unpaired_electrons": {"+2": 0, "+1": 1, "0": 2, "-1": 3}, "capture_of_a_carrier": {"charge_before": 1, "captures": "hole", "zero_phonon_line_eV": 2.35, "relaxation_energy_eV": 0.56, "mean_phonon_energy_meV": 114, "huang_rhys_factor": null, "classical_barrier_to_nonradiative_capture_eV": null, "emission_peak_if_radiative_eV": 1.79, "emission_width_at_300_K_eV": 0.6}}, "structure": {"cell": {"a": 10.069, "c": 11.401}, "sites": [["Hf", "2b", 0, 0, 0], ["Hf", "4f", "1/3", "2/3", 0.0296], ["Mo", "12i", 0.0166, 0.3429, 0.6529], ["O", "12i", 0.0052, 0.1693, 0.1047], ["O", "12i", 0.0514, 0.3643, 0.8001], ["O", "12i", 0.1634, 0.4966, 0.1307], ["O", "12i", 0.1618, 0.5008, 0.5721]], "relaxed_in": "r²SCAN+rVV10", "starting_structure": "a calculated one from the Materials Project"}, "ground_state": {"method": "r²SCAN+rVV10", "program": "our DFT code", "energy_above_hull_meV_per_atom": 22, "magnetic_order": "none"}, "notes_on_the_results": {"notes": ["Aligned by the mean electrostatic potential, HSE06's valence-band top lies 0.67 eV below r²SCAN+rVV10's, and its conduction-band bottom 0.38 eV above r²SCAN+rVV10's, whose gap is 3.62 eV with the supercell's settings. These values leave out spin–orbit coupling, which narrows the ground state's gap by 0.07 eV. Unless it is said below, a deep level stays put while those edges move, so its depth changes by that edge's shift.", "The formation energies and levels are from single points in our DFT code with r²SCAN+rVV10, at the same k-point, on the structures that VASP relaxed: the perfect cell's and the defect's at charges of +2, +1, 0 and −1. The elements' energies are our DFT code's too, as the chemical potentials are. The structures, the spins, the orbitals that decide which states count and the relaxation that follows a capture are VASP's. So are r²SCAN's own gap and band edges above, and the energy by which the perfect crystal traps a carrier, which therefore compares only roughly with the energies here. Any other structure's energy is VASP's, plus the two codes' difference at the nearest of those charges.", "At a charge of +2, it has 6 O at 1.90 Å, where Hf had 6 O at 2.06 Å. At a charge of +1, with one unpaired electron and 71% of the atoms' spin on one Mo, it has 6 O at 1.91 to 1.95 Å, where Hf had 6 O at 2.06 Å. At a charge of 0, with two unpaired electrons and 71% of the atoms' spin on one Mo, it has 6 O at 1.98 Å, where Hf had 6 O at 2.06 Å. At a charge of −1, with three unpaired electrons and 69% of the atoms' spin on one Mo, it has 6 O at 2.02 Å, where Hf had 6 O at 2.06 Å.", "These energies put the crystal 19 meV per atom above its competing phases of other formulas, which is within the functional's error, so it is taken as level with them, which narrows the chemical potentials' range or fixes them.", "At a charge of +1 the defect can capture a hole from the valence-band top, which frees 2.35 eV. The atoms then move, by 1.5 amu^½ Å in mass-weighted distance, and give 0.56 eV to phonons, so the emission peaks at 1.79 eV. Of that relaxation, 0.30 eV is the correction for the cell's size, mostly for the ions' polarisation beyond it. The motion and its forces are only those within the cell. By the forces that set off that motion, the phonons' mean energy is 114 meV. That makes the band 0.59 eV wide at half its height in the cold, and 0.60 eV at 300 K. The classical barrier to capture and the Huang–Rhys factor are too sensitive to the small forces that were left on the initial structure to be given. Any error in HSE06's gap passes into these energies. Stiff modes rule the phonons' mean energy, so a Huang–Rhys factor made from it would be a lower bound. This isn't the light of a transition within Mo's own d or f shells, which wasn't calculated. The hole is taken from its band's edge, though by this method it first traps itself in this crystal, by 0.95 eV, which would lower the zero-phonon line by as much. In our tests in GaN, this method's emission peaks were 0.15 to 0.9 eV too low.", "O₂ is taken as no richer than at 1000 K and 1 bar, and all else is at 0 K. With the Fermi level less than 2.17 eV above the valence-band top, or less than 0.21 eV below the conduction-band bottom, its energy is below zero, so it would form until it had pushed the Fermi level back.", "The remaining notes are on the crystal's structure and ground state.", "The crystal lies 22 meV per atom above another structure of this formula, one from the Materials Project in space group C2/c."]}, "run_times": {"this_property": ["Our DFT code, r²SCAN single point (66 atoms, 12 k-points): 25 s on 4 vCPUs (AMD EPYC).", "Our DFT code, r²SCAN single point (66 atoms, 4×4×4 k-mesh): 26 s on 16 vCPUs (AMD EPYC).", "Our DFT code, r²SCAN single point with band energies, 3 runs (66 atoms): from 20 s (12 k-points, bands at 10 k-points) to 33 s (12 k-points, bands at 13 k-points) on 16 vCPUs (AMD EPYC), summing to 75 s.", "Our DFT code, HSE06 single point with band energies (66 atoms, 2×2×2 k-mesh, bands at 1 k-point): 5.0 min on 32 vCPUs (AMD EPYC).", "Our DFT code, r²SCAN DFPT Γ-point phonons, permittivity and Born charges with their ground state (66 atoms, 12 k-points, further k-points of its own for the field's response): 7.9 min on 16 vCPUs (AMD EPYC).", "pydefect, finite-size charge corrections, 24 runs: 2 to 5 s each on 4 vCPUs (AMD EPYC), summing to 69 s.", "Our DFT code, r²SCAN+rVV10 single point, 5 runs (66 atoms, 1 k-point): from 30 s to 89 s (spin-polarised, charged cell) on 4 vCPUs (Intel Xeon), summing to 4.7 min.", "Our DFT code, r²SCAN+rVV10 single point with band energies (66 atoms, 3×3×3 k-mesh, bands at 4 k-points): 76 s on 4 vCPUs (Intel Xeon).", "Its runs, timed or not, include those on the perfect crystal, and any on an element, but not those behind its hull of competing phases."]}}